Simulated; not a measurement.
{"step": "cyclo[CH(SiCl2)CHCHCHCH]* → cyclo[CH(SiCl)CHCHCHCH]* + Cl*", "face": "NiSi(010)", "about": "Part of a network of reactions for the thermal atomic layer deposition of NiSi on itself. The slab was cut from the crystal at rev-vdW-DF2's lattice (a = 5.156, b = 3.364, c = 5.600 Å), and is 6.7 Å thick, with its lowest 40% of atoms held and Ni and Si outermost. In rev-vdW-DF2 its surface energy is 16% above that of the lowest face that was tried, (111), at chemical potentials midway between those of the film's equilibria with its two neighbouring solids. In rev-vdW-DF2's tests of this slab with Cl, CO and an adatom, a finer k-mesh than the energies' moved an energy of adsorption by up to 0.01 eV (0.9%), a wider cell (where the site was the same) by 0.05 eV (3.9%), and more held layers by 0.03 eV (2.3%), where the percentages are of those energies' mean size. Large adsorbates in the wide cell also shift the top atoms sideways, by up to 0.5 Å, which those tests don't cover. ", "method": "Plane-wave PAW DFT in our DFT code. rev-vdW-DF2 made the structures and vibrations, from starts that learned potentials proposed, and r²SCAN+rVV10, optB88-vdW and RPBE are single points on those structures. optB88-vdW is close kin to rev-vdW-DF2, so their agreement shows little, and RPBE has no dispersion, so it binds large fragments too weakly. A star marks what is adsorbed. Each fragment is alone in its cell on a clean face, where a film that grows is crowded and rough. Energies are electronic, with no zero-point energy unless they say so. The slab is Ni40Si40, with its lowest 32 atoms held, in a cell of 1.16 nm² by 22.5 Å, with a dipole correction. Its k-mesh is 2×2 shifted for structures and 3×3 shifted for energies, which are extrapolated from a Gaussian smearing of 0.2 eV. Each energy had a search for lower electronic states. rev-vdW-DF2's also tested for a magnet, and the other methods have spin only where it found one. Wavenumbers are with the slab held still, so by the reduced mass the stretch of a bond to one of its atoms is too low, by up to about half where that atom is much the lighter. Reactants and products are each at their lowest found, and apart, from runs that aren't among those timed here. Atoms count as bonded within 1.22 times the sum of their covalent radii plus 0.1 Å, and hollows of different stacking aren't told apart.", "search": "The learned potential PET-MAD began 18 scans and 40 guesses with the bonds half made, and refined the lowest, which it also tried at 24 other places. Another learned potential climbed from 32 copies of the lowest tops. DFT tried 2 of the lowest paths, and a lower one may exist. Moves between sites and conformers are taken to be faster than the step. One calculator jumped between all these structures, which is the likely cause of any warning on its trajectory's energy.", "known_errors": ["Against 15 barriers of small molecules on Ru, Rh, Ir and NiAl, derived from measurements (three are those of functionals that match molecular beams, one of them RPBE), the mean absolute error was 0.41 eV (46% of the mean size) in rev-vdW-DF2, 0.50 (55%) in r²SCAN+rVV10, 0.35 (39%) in optB88-vdW and 0.16 (18%) in RPBE. On average rev-vdW-DF2 put the 7 from the gas 0.56 eV (77%) too low, the 5 splittings on the surface 0.29 eV (31%) too low and the 3 recombinations 0.28 eV (22%) too high. In rev-vdW-DF2, 29 differences between them of over 0.2 eV (0.87 on average) were 58% off, and 86% had the right sign. So rev-vdW-DF2 missed our pass mark (0.2 eV and 25%, with differences under 50% off and 85% right in sign). RPBE met it. Trends between faces are barely tested. No measured case had a halogen, a precursor or a large ligand, or was on Mo or a silicide.", "A random 162 steps were searched again on PET-MAD alone, about three times as hard and from another seed. In rev-vdW-DF2 its top was over 0.1 eV lower (about 14% of a typical barrier) in 24, and that much higher in 11. Only 10 of the lower ones were converged saddles that lead to the products, and those were at most 0.5 eV lower.", "As a test of the program alone, VASP made r²SCAN+rVV10 single points on the same structures for 1099 steps of smaller fragments without spin. Its barriers differed from our DFT code's by a mean 0.004 eV (0.6% of their mean size), and by at most 0.03."], "outcome": "The top is a saddle that was converged on DFT's forces, with a negative curvature along its mode. DFT relaxations from its two sides gave the structures before and after it. Those could stop at 0.05 eV/Å, so either may be a shelf and no true minimum.", "top_above_the_reactants_eV": {"rev-vdW-DF2": 0.32, "r²SCAN+rVV10": 0.39, "optB88-vdW": 0.37, "RPBE": 0.45, "range": "0.13 eV, 34% of their mean size (0.07 eV without RPBE)"}, "reaction_energy_eV": {"rev-vdW-DF2": -0.19, "r²SCAN+rVV10": -0.34, "optB88-vdW": -0.18, "RPBE": -0.31, "range": "0.16 eV, 63% of their mean size (0.16 eV without RPBE)", "signs": "agree"}, "rates": {"about": "By transition-state theory, at kT/h over the highest in free energy of the top and the two sides, with no tunnelling, diffusion or count of equivalent paths. Where two fragments meet, a constant is per site, and is to be multiplied by both coverages. The adsorbate's atoms vibrate harmonically on a rigid slab, with imaginary modes and those under 50 cm⁻¹ raised to that, which understates the entropy of what is loosely bound.", "°C": [200, 300, 400], "forward": {"rev-vdW-DF2_zero_point_change_to_the_top_eV": -0.02, "rev-vdW-DF2_prefactor_over_the_top_at_300_°C_per_s": "3.0e+12", "log10_rate_constant_per_s": {"rev-vdW-DF2": [9.3, 9.8, 10.3], "r²SCAN+rVV10": [8.6, 9.3, 9.8], "optB88-vdW": [8.8, 9.4, 9.9], "RPBE": [7.9, 8.7, 9.3], "range": [1.4, 1.1, 1.0], "range_without_RPBE": [0.7, 0.5, 0.5]}}, "backward": {"rev-vdW-DF2_zero_point_change_to_the_top_eV": -0.01, "rev-vdW-DF2_prefactor_over_the_top_at_300_°C_per_s": "2.0e+12", "log10_rate_constant_per_s": {"rev-vdW-DF2": [6.9, 7.8, 8.5], "r²SCAN+rVV10": [4.6, 5.9, 6.9], "optB88-vdW": [6.5, 7.5, 8.2], "RPBE": [4.2, 5.7, 6.6], "range": [2.7, 2.1, 1.9], "range_without_RPBE": [2.3, 1.9, 1.6]}}}, "in_rev-vdW-DF2": {"apart": {"cyclo[CH(SiCl2)CHCHCHCH]*": "Si to 1 Ni; C to 1 Si (×2); C to 1 Ni (×2)", "Cl*": "Cl to 1 Si", "cyclo[CH(SiCl)CHCHCHCH]*": "Si to 1 Ni and 2 Si; C to 1 Si (×2); C to 1 Ni (×2)"}, "along_the_path": {"before": {"eV_against_the_top_on_the_structures_mesh": -0.35, "parting_Cl1–Si2_Å": 2.14, "bonded": "Si to 1 Ni; C to 1 Si (×2); C to 1 Ni (×2)"}, "top": {"eV_against_the_top_on_the_structures_mesh": 0.0, "parting_Cl1–Si2_Å": 2.64, "bonded": "Cl to 1 Si; Si to 2 Ni and 1 Si; C to 1 Si (×2); C to 1 Ni (×2)"}, "after": {"eV_against_the_top_on_the_structures_mesh": -0.08, "parting_Cl1–Si2_Å": 3.46, "bonded": "Cl to 1 Si; Si to 2 Ni; C to 1 Si (×2); C to 1 Ni (×2)"}}, "at_the_top": {"bonds_to_the_slab_Å": {"Cl1–Si(s)": [2.26], "Si2–Ni(s)": [2.27, 2.54], "Si2–Si(s)": [2.9], "C6–Si(s)": [1.94], "C8–Si(s)": [1.96], "C10–Ni(s)": [2.14], "C12–Ni(s)": [2.19]}, "own_bonds_Å": {"Cl1–Si2": 2.64, "Si2–Cl3": 2.09, "Si2–C4": 1.94, "C4–C6": 1.54, "C6–C8": 1.55, "C8–C10": 1.51, "C4–C12": 1.52, "C10–C12": 1.4}, "bader_charge_e": -1.59, "bader_charges_e": {"Cl1": -0.68, "Si2": 1.62, "Cl3": -0.73, "C4": -0.59, "C6": -0.59, "C8": -0.58, "C10": -0.11, "C12": -0.1}, "work_function_eV": {"clean": 5.01, "with_it": 4.63}, "d_band_centre_of_the_bonded_atoms_when_clean_eV": -1.77, "largest_move_of_a_slab_atom_Å": 0.34, "wavenumbers_cm-1": "38 62 88 103 121 155 190 198 252 269 301 346 376 468 510 625 692 739 757 769 875 897 910 948 959 987 1052 1076 1087 1125 1182 1199 1289 1393 2863 2887 3027 3072 3088", "structure_Å": "Cl1 0.00 0.00 2.03; Si2 -2.37 1.13 1.84; Cl3 -3.31 0.29 3.50; C4 -1.55 2.76 2.52; H5 -1.29 2.64 3.59; C6 -0.37 3.12 1.61; H7 0.56 2.56 1.80; C8 -0.19 4.66 1.68; H9 0.42 4.96 2.56; C10 -1.63 5.08 1.90; H11 -1.91 6.12 2.10; C12 -2.41 4.00 2.32; H13 -3.39 4.11 2.80; Si(s) 0.88 0.21 -0.04; Si(s) -1.16 2.87 -0.14; Ni(s) -3.31 1.85 -0.10; Ni(s) -2.73 -0.61 0.04; Si(s) 0.74 5.31 0.10; Ni(s) -2.80 4.46 0.22"}}, "doubts": ["Some of these results are doubtful; see the notes after them."], "notes_on_the_results": {"doubts": ["On a rigid slab the saddle has no imaginary mode, so its lowest one is left out of the rates."]}, "run_times": ["a search for a fragment's poses with the learned potential PET-MAD (93 atoms): 961 s on 16 vCPUs (AMD EPYC).", "a search for a step's saddles with the learned potential PET-MAD (93 atoms): 1,207 s on 16 vCPUs (AMD EPYC).", "rev-vdW-DF2 search for a saddle and its ends in our DFT code, with the learned potential PET-MAD choosing the steps (93 atoms): 493 s on 16 vCPUs (AMD EPYC).", "rev-vdW-DF2 relaxation of a slab in our DFT code (80 atoms): 40 s on 16 vCPUs (Intel Xeon).", "rev-vdW-DF2 single point on a slab in our DFT code, with a search for lower electronic states, 3 runs (80 to 93 atoms): 25 to 379 s each on 16 vCPUs (AMD EPYC, Intel Xeon).", "r²SCAN+rVV10 single point on a slab in our DFT code, with a search for lower electronic states, 2 runs (80 to 93 atoms): 243 to 315 s each on 16 vCPUs (Intel Xeon).", "optB88-vdW single point on a slab in our DFT code, with a search for lower electronic states, 2 runs (80 to 93 atoms): 48 to 97 s each on 16 vCPUs (Intel Xeon).", "RPBE single point on a slab in our DFT code, with a search for lower electronic states, 2 runs (80 to 93 atoms): 28 to 49 s each on 16 vCPUs (AMD EPYC).", "searches for saddles and their ends with a learned potential, and not DFT (93 atoms): 18 s on one shared H100.", "rev-vdW-DF2 force constants of an adsorbate by finite differences in our DFT code, 3 runs (93 atoms): 408 to 485 s each on 16 vCPUs (AMD EPYC, Intel Xeon)."]}